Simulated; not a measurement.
{"formula": "Mn2OF2", "space_group": "C2/c", "property": "electric field gradients and quadrupole couplings", "method": {"name": "r²SCAN+U (U = 1.7 eV on Mn)", "program": "dft", "known_error": "In our tests on 74 crystals, none a known magnet or with a U, 83 quadrupole couplings lay typically 10% from the measured ones, but small ones can be far off, and in four salts with nearly degenerate d orbitals Fe's Mössbauer splittings were mostly 1.6 to 3 times too large."}, "notes": ["The gradients are for atoms at rest. Vzz is the tensor's principal value of largest size. A coupling is the size of eQVzz/h, for the isotope's tabulated quadrupole moment Q (Stone, IAEA, INDC(NDS)-0833, 2021). A site's number counts its element's sites in the structure's order.", "The gradients are those of the magnetic state, whose order, uneven filling of the orbitals or slight distortion can give a site a gradient or an asymmetry that the structure's symmetry forbids. Where it makes a site's atoms differ, the largest is given. An NQR line leaves out the hyperfine field of that order, which would split it.", "The remaining notes are on the crystal's structure and ground state.", "In our tests on five chlorides and bromides, the gap in r²SCAN with a U was up to 1.5 eV too narrow. We have tested no fluoride, whose gap may be several eV too narrow.", "r²SCAN+U can choose the wrong magnetic order, or give one to a crystal that really has none."], "caution": "Some of these results are doubtful; see the notes after them.", "values": {"sites": {"Mn1": {"Vzz_1e21_V_per_m2": -11.1, "asymmetry": 0.2, "Vzz_axis": "towards a neighbouring O", "isotope": "55Mn", "quadrupole_coupling_size_MHz": 88.8, "highest_NQR_line_MHz": 26.4}, "Mn2": {"Vzz_1e21_V_per_m2": 5.43, "asymmetry": 0.5, "Vzz_axis": "at 76° to its shortest bond (to O)", "isotope": "55Mn", "quadrupole_coupling_size_MHz": 43.3, "highest_NQR_line_MHz": 12.4}, "Mn3": {"Vzz_1e21_V_per_m2": 5.55, "asymmetry": 0.34, "Vzz_axis": "at 88° to its shortest bond (to O)", "isotope": "55Mn", "quadrupole_coupling_size_MHz": 44.3, "highest_NQR_line_MHz": 13.0}, "O1": {"Vzz_1e21_V_per_m2": -2.87, "asymmetry": 0.01, "isotope": "17O", "quadrupole_coupling_size_MHz": 1.77, "highest_NQR_line_MHz": 0.532}, "O2": {"Vzz_1e21_V_per_m2": -1.84, "asymmetry": 0.29, "isotope": "17O", "quadrupole_coupling_size_MHz": 1.14, "highest_NQR_line_MHz": 0.336}, "F1": {"Vzz_1e21_V_per_m2": -4.1, "asymmetry": 0.94}, "F2": {"Vzz_1e21_V_per_m2": -3.47, "asymmetry": 0.81}, "F3": {"Vzz_1e21_V_per_m2": -4.35, "asymmetry": 0.41}}}, "structure": {"cell": {"a": 9.642, "b": 5.427, "c": 14.303, "beta": 90.27}, "sites": [["Mn", "8f", 0.0069, 0.0345, 0.1438], ["Mn", "8f", 0.1411, 0.4554, 0.8091], ["Mn", "8f", 0.1486, 0.4906, 0.5229], ["O", "4e", 0, 0.7771, 0.25], ["O", "8f", 0.0212, 0.3699, 0.4113], ["F", "8f", 0.17, 0.1992, 0.2424], ["F", "8f", 0.1696, 0.1664, 0.9215], ["F", "8f", 0.1853, 0.1307, 0.5809]], "relaxed_in": "r²SCAN+U (U = 1.7 eV on Mn)", "starting_structure": "a calculated one from the Materials Project"}, "ground_state": {"method": "r²SCAN+U", "program": "dft", "energy_above_hull_meV_per_atom": 45, "magnetic_order": "antiferromagnetic"}, "notes_on_the_results": {"notes": ["By Löwdin's projections, Mn1's d orbitals hold 5.22 electrons, and dxy + dx²−y² − (dxz + dyz)/2 − dz² is −0.06, with z along the axis of Vzz; Mn2's d orbitals hold 5.24 electrons, and dxy + dx²−y² − (dxz + dyz)/2 − dz² is +0.04, with z along the axis of Vzz; Mn3's d orbitals hold 5.24 electrons, and dxy + dx²−y² − (dxz + dyz)/2 − dz² is +0.04, with z along the axis of Vzz. These counts move charge from anions to cations, so they compare only between sites with like neighbours, and to about 0.03 electron. A positive imbalance makes Vzz more positive, but uneven p orbitals, which aren't counted, often outweigh it.", "Where the asymmetry is near 1, Vzz's sign and axis say little."]}, "run_times": {"this_property": ["r²SCAN+U single point with electric field gradients (30 atoms, 120 k-points, spin-polarised): 3.8 min on 16 vCPUs (Intel Xeon).", "r²SCAN+U single point (30 atoms, 120 k-points, spin-polarised): 80 s on 16 vCPUs (AMD EPYC).", "Together these used 82 vCPU-minutes."]}}